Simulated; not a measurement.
{"formula": "MnAl", "space_group": "I4_1/amd", "property": "Bader charges", "method": {"name": "r²SCAN, with Bader's analysis of the density", "program": "our DFT code", "known_error": "In our tests on over 100 crystals, our DFT code's and VASP's mean charges of an element differed by 0.01 e in the median, and by about 0.3 e at most, in perchlorates, where our DFT code's match a calculation with all the electrons."}, "notes": ["A Bader charge is not an oxidation state: in a salt it's usually smaller, and in an alloy it also counts how the atoms share the space.", "Our own script averages the atoms' charges, and gives any maximum of the density on a bond between two like atoms of a non-metal or metalloid to those atoms.", "Electrons between the atoms, as in an electride, count as an atom's unless the density has a maximum there.", "The remaining notes are on the crystal's structure and ground state.", "r²SCAN can give a metal moments that are too large, or that the real one lacks, and can choose the wrong order.", "r²SCAN's large moments on Mn made several metals' volumes over 5% too large in our tests."], "caution": "The crystal's structure or ground state is in some doubt; see the notes after the results.", "values": {"mean_charges_e": {"Mn": -0.55, "Al": 0.55}, "mean_basin_volumes_Å3": {"Mn": 15.9, "Al": 11.9}}, "structure": {"origin_choice": 2, "cell": {"a": 3.673, "c": 8.257}, "sites": [["Mn", "4a", 0, 0.75, 0.125], ["Al", "4b", 0, 0.25, 0.375]], "relaxed_in": "r²SCAN", "starting_structure": "a calculated one from the Alexandria database"}, "ground_state": {"method": "r²SCAN", "program": "our DFT code", "energy_above_hull_meV_per_atom": 37, "magnetic_order": "ferromagnetic"}, "notes_on_the_results": {"notes": ["The remaining notes are on the crystal's structure and ground state.", "The crystal lies 37 meV per atom above another structure of this formula, one from the Materials Project in space group P4/mmm."]}, "run_times": {"this_property": ["Our DFT code, r²SCAN single point with Bader charges (4 atoms, 3,888 k-points, spin-polarised): 69 s on 4 vCPUs (Intel Xeon)."]}}